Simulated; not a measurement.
{"formula": "NbMnCoRu", "space_group": "F-43m", "property": "plasma frequency and Fermi velocity", "method": {"name": "r²SCAN", "program": "The DFT code and BoltzTraP2 26.3.1", "known_error": "In our tests on 28 metals, its plasma frequencies missed the measured ones by 13% in the median and were mostly too high, most of all in the magnets Fe and FeSn, at 1.7 and 2.6 times the measured."}, "notes": ["BoltzTraP2 interpolated the bands from 120 irreducible k-points. The sums over the Fermi surface are at 300 K, without spin–orbit coupling. The plasma frequency is Drude's, unscreened. All electrons are taken to have one mean free path λ, which isn't calculated. Correlations that make electrons heavier are left out.", "These are the figures of the magnetic order that is given, and can change much with that order.", "The remaining notes are on the crystal's structure and ground state.", "r²SCAN puts the magnetic metals Cr, Fe and Co too low in energy beside many of their compounds, so one that has been made can seem unstable, most of all where that element is among its competing phases.", "r²SCAN can give a metal moments that are too large, or that the real one lacks, and can choose the wrong order."], "values": {"plasma_frequency_eV": 2.66, "rms_fermi_velocity_1e5_m_per_s": 3.77, "resistivity_times_mean_free_path_1e-16_ohm_m2": 30.0, "spin_polarisation_of_current_percent": 48}, "structure": {"cell": {"a": 6.093}, "sites": [["Nb", "4a", 0, 0, 0], ["Mn", "4b", 0.5, 0.5, 0.5], ["Co", "4c", 0.25, 0.25, 0.25], ["Ru", "4d", 0.75, 0.75, 0.75]], "relaxed_in": "r²SCAN", "starting_structure": "a calculated one from the Alexandria database"}, "ground_state": {"method": "r²SCAN", "program": "dft", "energy_above_hull_meV_per_atom": 28, "magnetic_order": "ferromagnetic"}, "notes_on_the_results": {"notes": ["The mean plasma frequency is 2.29 eV for the majority spin and 1.35 eV for the minority spin, which add in squares. In these sums the two spins have 0.21 and 0.05 states per eV and atom, with root-mean-square velocities of 3.64 and 4.25 × 10⁵ m/s. With one relaxation time, the current's spin polarisation is 48%, in favour of the majority spin."]}, "run_times": {"this_property": ["r²SCAN single point with band energies, 3 runs (4 atoms, 16×16×16 k-mesh, spin-polarised): from 24 s (bands at 56 k-points) to 40 s (bands at 320 k-points) on 4 vCPUs (AMD EPYC), summing to 95 s.", "BoltzTraP2, band interpolation and Boltzmann transport, 2 runs (4 atoms, 6 bands): 9 s (56 irreducible k-points) and 9 s (120 irreducible k-points) on 4 vCPUs (Intel Xeon).", "Together these used 7.5 vCPU-minutes."]}}